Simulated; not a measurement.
{"formula": "La3Au2In3", "space_group": "P-62m", "property": "electric field gradients and quadrupole couplings", "method": {"name": "r²SCAN", "program": "dft", "known_error": "These runs use's own PAW data, which differ from the ground state's."}, "notes": ["The gradients are for atoms at rest. Vzz is the tensor's principal value of largest size. A coupling is the size of eQVzz/h, for the isotope's tabulated quadrupole moment Q (Stone, IAEA, INDC(NDS)-0833, 2021).", "Spin–orbit coupling is left out, which can move the gradients at and beside Au and In. In our tests it moved some heavy elements' by next to nothing, and Bi's in Bi₂Se₃ by over half."], "caution": "Some of these results are doubtful; see the notes after them.", "structure": {"cell": {"a": 8.017, "c": 3.988}, "sites": [["La", "3f", 0.4097, 0, 0], ["Au", "2d", "1/3", "2/3", 0.5], ["In", "3g", 0.7726, 0, 0.5]], "relaxed_in": "r²SCAN", "starting_structure": "a calculated one from the Alexandria database"}, "values": {"sites": {"La": {"Vzz_1e21_V_per_m2": 2.85, "asymmetry": 0.89, "isotope": "139La", "quadrupole_coupling_size_MHz": 14.2, "highest_NQR_line_MHz": 2.78}, "Au": {"Vzz_1e21_V_per_m2": 20.8, "asymmetry": 0.0, "Vzz_axis": "along c", "isotope": "197Au", "quadrupole_coupling_size_MHz": 275, "highest_NQR_line_MHz": 137}, "In": {"Vzz_1e21_V_per_m2": -9.02, "asymmetry": 0.12, "isotope": "115In", "quadrupole_coupling_size_MHz": 168, "highest_NQR_line_MHz": 28.0}}}, "ground_state": {"method": "r²SCAN", "program": "dft", "energy_above_hull_meV_per_atom": 45, "magnetic_order": "none"}, "notes_on_the_results": {"notes": ["By Löwdin's projections in the DFT code, Au's d orbitals hold 9.55 electrons, and dxy + dx²−y² − (dxz + dyz)/2 − dz² is 0.00, with z along the axis of Vzz. These counts move charge from anions to cations, so they compare only between sites with like neighbours, and to about 0.03 electron. A positive imbalance makes Vzz more positive, but uneven p orbitals, which aren't counted, often outweigh it.", "The gradient at Au is less sure than the known error says. Those of linear gold(I) were 11 to 38% too small, and those of square-planar gold(III) up to 1.9 mm/s off, most of all where the measured one is near zero.", "At La and In, a coarser mesh of k-points may change the gradient by up to a quarter, or by 0.04 × 10²¹ V/m² where it is small.", "Where the asymmetry is near 1, Vzz's sign and axis say little."]}, "run_times": {"this_property": ["r²SCAN single point with electric field gradients (8 atoms, 2,100 k-points): 71 s on 4 vCPUs (Intel Xeon).", "r²SCAN single point with electric field gradients on a coarser k-mesh as a check (8 atoms, 1,024 k-points): 43 s on 4 vCPUs (Intel Xeon).", "r²SCAN single point (8 atoms, 468 k-points): 30 s on 4 vCPUs (AMD EPYC).", "Together these used 9.6 vCPU-minutes."]}}